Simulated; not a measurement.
{"formula": "SrYCuTeS2", "space_group": "Cmcm", "property": "effective masses", "method": {"name": "r²SCAN+rVV10 without spin–orbit coupling or phonons, as the bare bands' conductivity masses, averaged over each edge's carriers at 300 K", "program": "The DFT code and BoltzTraP2 26.3.1", "known_error": "In our tests against HSE06 with spin–orbit coupling, r²SCAN's mean masses were 8% off for the electrons of 12 semiconductors and 13% off for the holes of nine, which were mostly too light."}, "notes": ["A carrier's mass is the harmonic mean over directions.", "The distance to the next band is the least at one k-point, among the states within 0.1 eV of the edge.", "Spin–orbit coupling on its heavy atoms can change the masses markedly.", "Values are capped at 50 mₑ. A heavier mass is only rough, and the interpolation's noise can make it far too light.", "Coordinates of k are in the reciprocal axes of the conventional cell.", "The remaining notes are on the crystal's structure and ground state.", "r²SCAN+rVV10 puts Cu's and Ag's filled d levels too high, so such a compound's gap is typically 0.6 to 1.1 eV too narrow, and can close."], "structure": {"cell": {"a": 4.014, "b": 13.889, "c": 10.936}, "sites": [["Sr", "4c", 0, 0.2136, 0.25], ["Y", "4a", 0, 0, 0], ["Cu", "4c", 0, 0.5209, 0.25], ["Te", "4c", 0, 0.9007, 0.25], ["S", "8f", 0, 0.3796, 0.5799]], "relaxed_in": "r²SCAN+rVV10", "starting_structure": "a calculated one from the Open Quantum Materials Database"}, "values": {"electron_mass_mₑ": 0.72, "electron_masses_by_direction_mₑ": {"along a": 0.36, "along c": 1.1, "along b": 2.2}, "electron_density_of_states_mass_mₑ": 1.0, "effective_density_of_conduction_states_at_300_K_per_cm3": 2.6e+19, "conduction_bottom_at": "zone-boundary point k = (0, 1, 0)", "distance_to_the_next_conduction_band_eV": 0.31, "hole_mass_mₑ": 0.54, "hole_masses_by_direction_mₑ": {"along a": 0.22, "along c": 1.1, "along b": "over 50"}, "hole_density_of_states_mass_mₑ": 1.8, "effective_density_of_valence_states_at_300_K_per_cm3": 6.3e+19, "valence_top_at": "Γ", "distance_to_the_next_valence_band_eV": 0.23}, "ground_state": {"method": "r²SCAN+rVV10", "program": "dft", "energy_above_hull_meV_per_atom": 67, "magnetic_order": "none"}, "notes_on_the_results": {"notes": ["The valence band comes within 0.02 eV of its top at the zone-boundary point k = (0, 1, 0) too.", "Holes, whose edge lies at Γ: 0.22 mₑ along a, 1.11 along c and 590 along b, with a harmonic mean of 0.54. Their band comes within 0.02 eV of that edge at the zone-boundary point k = (0, 1, 0), where the gap counts as direct. Their density-of-states mass, with all bands and valleys, is 1.85 mₑ. At the edge's own wavevector, the next band lies 0.35 eV lower. Among the states within 0.1 eV of the edge, that vertical distance falls to about 0.23 eV."]}, "run_times": {"this_property": ["r²SCAN+rVV10 single point with band energies, 6 runs (12 atoms, 96 k-points): from 13 s (bands at 42 k-points) to 36 s (bands at 250 k-points) on 16 vCPUs (AMD EPYC), summing to 2.3 min.", "BoltzTraP2, band interpolation and Boltzmann transport (12 atoms, 5 bands, 611 irreducible k-points): 16 s on 4 vCPUs (AMD EPYC).", "Together these used 38 vCPU-minutes."]}}